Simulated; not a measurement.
{"material": "amorphous Hf₅₃Al₄₇ oxide", "family": "amorphous high-κ oxides", "design": {"base": "Hf", "second": "Al", "second_percent": 47, "third": null, "third_percent": 0, "fourth": null, "fourth_percent": 0, "nitrogen": 0}, "nominal_atomic_percent": {"Al": 17.0, "Hf": 19.17, "O": 63.83}, "method": "One cell of this glass, which learned potentials quenched from the melt and DFT then relaxed. One cell's values scatter about the glass's. Springs kept the hot anions from pairing. So fast a quench leaves more disorder than a real glass has, and the composition may really crystallise or unmix. VASP then calculated the cells in r²SCAN+rVV10 at one k-point, without spin. A cell counts as relaxed if no force is over 0.15 eV/Å. A learned potential proposes how the ions follow a strain or a field, and directions in which it slides are pinned. That can leave one cell's modulus a fifth too high. The moduli are Voigt's averages, an upper bound. Neighbours are counted within 1.32 times the cation's usual distance to its three nearest anions, and their means are over the cations. The mean bond length averages each kind of bond's median. The formation energy is from the elements' crystals and molecules, whose runs had their own cutoff and k-meshes, with no correction. The electrons' responses are plain r²SCAN's. The spectrum is of independent electrons on a finer mesh, with the empty bands raised by HSE06's shift. Tauc's line is fitted where α is 30,000 to 200,000 per cm, and no gap is given where it ends well below the cells' lowest transitions. The index is at 633 nm, from ε∞ in a finite field, with that spectrum's dispersion.", "check_against_measurements": {"summary": "Against measurements on dense films and bulk glasses of oxides and oxynitrides, this method's mean error, and its root-mean-square error in a change, were: density 1% low and 5% (45 cases); Young's modulus 18% low and 21% (29 cases); index 1% high and 3% (34 cases); dielectric constant κ 3% low and 37% (76 cases); Tauc gap 13% low and 23% (31 cases, and 1 with no value). Over amorphous materials of all sorts, they were 1% high and 2% for 50 bond lengths, and 1% high and 13% for 53 coordination numbers. No formation energy or thermal conductivity was compared.", "properties": {"density": {"bar": "met", "least_change_taken_as_resolved": "12%"}, "Young's modulus": {"bar": "missed, with an error in a change of 21% (23% among films), against a bar of 11% and 64% for predicting no change", "least_change_taken_as_resolved": "26%"}, "refractive index": {"bar": "missed, with an error in a change of 4.1% among films, against a bar of 3.5% and 19% for predicting no change", "least_change_taken_as_resolved": "7%"}, "dielectric constant κ": {"bar": "missed, with an error in a change of 37% (45% among films), against a bar of 15% and 90% for predicting no change", "least_change_taken_as_resolved": "57%"}, "Tauc gap": {"bar": "missed, with an error in a change of 23%, against a bar of 9% and 39% for predicting no change", "least_change_taken_as_resolved": "26%"}, "mean bond length": {"bar": "missed, with an error in a change of 2.7% among films, against a bar of 2% and 22% for predicting no change", "least_change_taken_as_resolved": "4%"}, "mean coordination number": {"bar": "missed, with an error in a change of 13% (15% among films), against a bar of 10% and 69% for predicting no change", "least_change_taken_as_resolved": "17%"}}}, "atoms_in_the_cell": {"Al": 18, "Hf": 19, "O": 65}, "density_g_per_cm3": 6.6, "youngs_modulus_gpa": 142.977, "mean_coordination": 5.378, "mean_bond_length_angstrom": 1.975, "formation_energy_ev_per_atom": -3.479, "static_dielectric_constant": 13.424, "refractive_index": 1.886, "tauc_gap_ev": 5.884, "bulk_modulus_gpa": 126.445, "shear_modulus_gpa": 54.507, "electronic_dielectric_constant": 3.476, "hse06_gap_between_levels_at_gamma_ev": 5.71, "failures": [], "structure_from_the_learned_potential": {"cubic_cell_side_angstrom": 10.748, "positions_angstrom": {"Al": [[10.027, 2.068, 9.587], [8.404, 2.909, 6.683], [2.101, 2.769, 10.035], [0.347, 2.793, 7.149], [6.654, 9.289, 4.861], [4.931, 2.2, 8.793], [10.153, 1.736, 1.83], [0.306, 4.545, 0.727], [7.388, 8.004, 2.154], [7.558, 5.901, 10.205], [6.09, 9.697, 0.571], [10.686, 1.586, 4.875], [1.678, 10.685, 9.805], [8.262, 5.349, 2.339], [5.439, 4.171, 6.324], [4.35, 9.011, 3.005], [3.064, 5.328, 0.861], [10.28, 4.056, 3.781]], "Hf": [[1.224, 7.298, 10.032], [5.186, 4.257, 2.936], [8.877, 10.468, 6.975], [4.474, 7.082, 5.975], [10.12, 9.66, 3.743], [4.214, 1.163, 1.172], [2.363, 4.368, 5.761], [1.883, 0.078, 6.353], [6.975, 7.99, 8.173], [0.515, 7.59, 6.04], [4.519, 1.425, 4.387], [4.218, 9.744, 8.859], [1.847, 6.642, 3.196], [7.302, 2.645, 0.421], [7.436, 0.98, 3.304], [4.551, 5.058, 9.218], [9.332, 9.869, 10.567], [10.001, 5.48, 8.152], [7.757, 5.84, 5.238]], "O": [[2.856, 8.226, 2.911], [6.268, 2.521, 3.862], [2.982, 6.153, 9.892], [3.508, 5.447, 2.643], [8.458, 6.64, 8.821], [7.907, 9.313, 3.52], [8.609, 4.552, 3.959], [4.675, 4.706, 0.447], [1.93, 8.872, 6.389], [6.466, 6.774, 6.542], [7.829, 1.336, 6.977], [0.527, 7.12, 8.067], [6.343, 0.599, 1.562], [4.024, 2.606, 2.634], [5.668, 8.534, 1.914], [9.501, 6.239, 6.229], [4.018, 0.023, 2.878], [4.14, 3.226, 5.435], [1.484, 6.308, 1.212], [5.438, 2.157, 10.526], [5.148, 8.402, 4.538], [1.986, 3.931, 0.593], [10.51, 2.772, 0.429], [10.624, 0.914, 6.843], [6.1, 9.083, 9.598], [5.074, 0.597, 8.247], [1.071, 4.825, 4.234], [2.479, 0.188, 8.277], [4.671, 8.255, 7.556], [8.462, 2.189, 2.057], [10.079, 10.692, 1.873], [7.894, 6.591, 1.033], [2.42, 1.206, 0.12], [8.47, 1.336, 10.148], [0.953, 4.562, 7.144], [10.028, 4.89, 2.094], [2.297, 9.021, 9.866], [6.11, 0.168, 4.62], [6.067, 6.365, 9.346], [6.862, 4.277, 1.902], [4.058, 5.3, 7.0], [7.638, 6.774, 3.438], [0.241, 7.767, 3.901], [9.959, 9.106, 5.808], [0.098, 2.431, 3.277], [10.517, 8.383, 0.064], [9.873, 3.06, 5.61], [7.312, 9.2, 6.462], [9.479, 3.329, 8.1], [0.001, 0.348, 9.783], [7.798, 9.226, 0.879], [5.532, 5.305, 4.72], [3.464, 3.189, 9.06], [3.656, 0.346, 5.723], [9.103, 0.634, 4.511], [7.264, 4.126, 6.226], [0.003, 5.438, 9.993], [2.517, 6.521, 5.311], [1.565, 2.385, 5.818], [7.913, 4.206, 10.199], [4.414, 10.208, 0.148], [5.662, 3.59, 8.039], [0.854, 0.063, 4.45], [0.874, 2.508, 8.842], [8.639, 9.424, 8.671]]}}, "structure_relaxed_by_dft": {"cubic_cell_side_angstrom": 10.735, "positions_angstrom": {"Al": [[10.012, 2.071, 9.57], [8.387, 2.906, 6.667], [2.097, 2.77, 10.017], [0.351, 2.795, 7.135], [6.64, 9.275, 4.846], [4.932, 2.203, 8.778], [10.144, 1.74, 1.824], [0.309, 4.548, 0.728], [7.376, 7.988, 2.141], [7.555, 5.89, 10.188], [6.08, 9.692, 0.575], [10.683, 1.572, 4.873], [1.672, 10.664, 9.793], [8.256, 5.343, 2.345], [5.432, 4.187, 6.313], [4.333, 8.996, 3.003], [3.059, 5.328, 0.862], [10.256, 4.04, 3.797]], "Hf": [[1.218, 7.284, 10.009], [5.177, 4.26, 2.919], [8.864, 10.454, 6.95], [4.445, 7.099, 5.981], [10.118, 9.636, 3.732], [4.192, 1.166, 1.171], [2.369, 4.364, 5.754], [1.885, 0.059, 6.348], [6.965, 7.985, 8.164], [0.532, 7.571, 6.033], [4.519, 1.423, 4.375], [4.21, 9.725, 8.869], [1.825, 6.615, 3.19], [7.289, 2.643, 0.429], [7.439, 0.973, 3.301], [4.549, 5.057, 9.212], [9.313, 9.867, 10.548], [9.986, 5.467, 8.136], [7.742, 5.847, 5.237]], "O": [[2.837, 8.207, 2.909], [6.257, 2.52, 3.837], [2.975, 6.146, 9.875], [3.482, 5.43, 2.648], [8.447, 6.633, 8.805], [7.904, 9.307, 3.515], [8.587, 4.546, 3.964], [4.677, 4.714, 0.469], [1.98, 8.83, 6.389], [6.438, 6.753, 6.543], [7.81, 1.335, 6.964], [0.531, 7.102, 8.054], [6.334, 0.606, 1.559], [4.02, 2.606, 2.624], [5.654, 8.522, 1.916], [9.488, 6.23, 6.221], [4.017, 0.019, 2.876], [4.143, 3.226, 5.43], [1.468, 6.295, 1.2], [5.422, 2.164, 10.517], [5.13, 8.4, 4.537], [1.985, 3.93, 0.586], [10.494, 2.777, 0.425], [10.621, 0.911, 6.83], [6.1, 9.08, 9.597], [5.069, 0.596, 8.25], [1.054, 4.82, 4.239], [2.48, 0.19, 8.268], [4.686, 8.252, 7.563], [8.458, 2.189, 2.061], [10.058, 10.686, 1.871], [7.897, 6.579, 1.029], [2.409, 1.206, 0.114], [8.464, 1.331, 10.147], [0.948, 4.563, 7.128], [10.016, 4.878, 2.101], [2.298, 9.002, 9.84], [6.11, 0.17, 4.619], [6.061, 6.366, 9.346], [6.867, 4.268, 1.891], [4.042, 5.304, 6.998], [7.616, 6.77, 3.432], [0.228, 7.747, 3.894], [9.985, 9.099, 5.814], [0.095, 2.423, 3.278], [10.508, 8.382, 0.066], [9.862, 3.054, 5.601], [7.325, 9.164, 6.431], [9.464, 3.319, 8.084], [10.734, 0.347, 9.75], [7.787, 9.217, 0.883], [5.517, 5.305, 4.708], [3.466, 3.191, 9.05], [3.652, 0.347, 5.717], [9.097, 0.617, 4.533], [7.253, 4.127, 6.215], [10.728, 5.432, 9.978], [2.507, 6.501, 5.293], [1.57, 2.379, 5.806], [7.903, 4.193, 10.168], [4.398, 10.19, 0.162], [5.661, 3.601, 8.028], [0.861, 0.052, 4.439], [0.875, 2.514, 8.825], [8.627, 9.409, 8.651]]}}, "run_times": ["melt and quench on the learned potential PET-MAD-S 1.6 (with VASP's single points, to correct its pressure), 2 runs (97 atoms): 6,500 to 6,639 s each on 4 vCPUs (AMD EPYC).", "r²SCAN+rVV10 relaxation in VASP, 6 runs (97 to 102 atoms): 228 to 527 s each on 16 vCPUs (AMD EPYC, Intel Xeon).", "r²SCAN response to a field in VASP, 4 runs (97 to 102 atoms): 743 to 1,150 s each on 16 vCPUs (AMD EPYC, Intel Xeon).", "r²SCAN+rVV10 force constants in VASP, 4 runs (97 to 102 atoms): 495 to 874 s each on 16 vCPUs (AMD EPYC).", "r²SCAN+rVV10 elastic constants in VASP, 6 runs (97 to 102 atoms): 650 to 1,090 s each on 16 vCPUs (AMD EPYC, Intel Xeon).", "HSE06 levels in VASP, 4 runs (97 to 102 atoms): 140 to 230 s each on 16 vCPUs (AMD EPYC, Intel Xeon).", "r²SCAN optical spectrum in VASP, 4 runs (97 to 102 atoms): 379 to 470 s each on 16 vCPUs (AMD EPYC, Intel Xeon).", "melt and quench on the learned potential PET-MAD-S 1.6, 4 runs (97 to 102 atoms): 4,944 to 5,666 s each on 4 vCPUs (AMD EPYC, Intel Xeon)."]}